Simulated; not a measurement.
{"reaction": "InF3(OH2) → InF3 + H2O", "what": "Loss of OH2 from aquatrifluoroindium as a neutral molecule, in the gas", "ligands": {"OH2": "aqua"}, "about": "Each species is calculated as one uncharged molecule in vacuum, in its lowest form found, whatever its form in a real solid, liquid or vapour. Molecules are chosen to fill series, and some have never been made.", "series": ["Loss of OH2 from MF3(OH2) as a neutral molecule, in the gas", "Loss of L from InF3L as a neutral molecule, in the gas", "Loss of OH2 from In(OH2)Z3 as a neutral molecule, in the gas"], "method": {"program": "The DFT code, in Gaussian basis sets, with all electrons and scalar relativity (X2C).", "structures": "Shapes, conformers and spins were searched with the learned potential OrbMol-v2. The lowest few of each spin were then relaxed in PBE0-D3(BJ), which also gave the harmonic vibrations. That used x2c-TZVPPall on C and H, and the energies' basis on other atoms.", "energies": "Single points on those structures, each with a search for lower electronic states, in x2c-TZVPPall (quadruple zeta from K on) with added diffuse functions, and with no counterpoise correction. Open shells are unrestricted, and so is a singlet where that lowers it. Each species has the spin that is lowest in ωB97M-V, which is the main method. ωB97M(2) is a double hybrid.", "CCSD(T)": "On restricted Hartree–Fock orbitals, in x2c-TZVPPall, plus MP2's change on going to x2c-QZVPPall with added diffuse functions. Hf to Hg instead have cc-pwCVTZ-PP and cc-pwCVQZ-PP, with core potentials. The valence is correlated, with any shells just under it, and the rest is frozen. It isn't extrapolated to a complete basis.", "thermal_terms": "An ideal gas at 1 bar, of rigid rotors with PBE0-D3(BJ)'s unscaled harmonic vibrations. The entropy of modes under about 100 cm⁻¹ is damped by Grimme's formula. Only one conformer counts, so entropies and free energies of floppy molecules are rough. All the methods share these terms, and the spin–orbit shift.", "charges_and_bond_orders": "Intrinsic charges and spin populations come from the DFT code's own form of intrinsic atomic orbitals, and bond orders are Wiberg–Mayer indices in similar orbitals.", "spin_orbit_coupling": "Its shift is that of self-consistent two-component PBE0, in a triple-zeta basis with spin–orbit core potentials on heavy atoms. A light degenerate radical has its first-order lowering instead, and a free F, Cl or Br atom has its hydride's shift plus that lowering (an atom's from the DFT code's built-in PBE atom)."}, "check_against_measurements": "On 25 measured binding enthalpies of neutral ligands (mostly CO on transition metals, and amines and ethers on group 13), ωB97M-V is off by a mean of 13 kJ/mol (12%), and misses the marks that were set beforehand. Its changes between like molecules are 52% off, and 23 of the 27 clear ones have the right sign. The other methods' mean errors are PBE0-D3(BJ) 14% (a miss), r²SCAN-D4 17% (a miss), ωB97M(2) 27% (a miss), CCSD(T) 9.9% on 18. CCSD(T)'s leaves out 2 cases with a free Cu atom or opposed spins, withheld by a rule made after this check showed that such values can be far off.", "check_of_the_search": "Of 139 random reactions that were searched again, with 2.5 times the effort and other random starts, 0 of 263 species and 2 of 32 saddles came out over 4 kJ/mol lower. The largest fall in a barrier was 41 kJ/mol (13%). The reaction enthalpies moved by a mean of 0.1 kJ/mol (0.04%). That leaves out 1 whose repeat hadn't ended.", "products_less_reactants": {"enthalpy_at_298_K_kJ_per_mol": {"ωB97M-V": 95.7, "PBE0-D3(BJ)": 91.8, "r²SCAN-D4": 97.9, "ωB97M(2)": 95.5, "CCSD(T)": 95.0}, "agreement": "The 5 values agree on its sign. They span 6 kJ/mol, or 6% of ωB97M-V's.", "its_parts_kJ_per_mol": {"ωB97M-V electronic energy": 102.9, "spin–orbit shift": -0.1, "PBE0-D3(BJ) zero-point energy": -9.4, "heating to 298 K": 2.2}, "PBE0-D3(BJ)_entropy_at_298_K_J_per_mol_K": 120, "ωB97M-V_Gibbs_energy_at_1_bar_kJ_per_mol": {"298 K": 60, "500 K": 34, "700 K": 10}, "D3(BJ)_dispersion's_part_of_PBE0's_value_kJ_per_mol": 4.2}, "the_broken_bond_in_PBE0-D3(BJ)": {"ligand": "OH2", "distances_Å": {"In–O": 2.261}, "bond_order": 0.29, "relaxed_force_constant_N_per_m": 86, "ligand's_intrinsic_charge_e": 0.17, "ligand's_Bader_charge_e": 0.09, "electronic_energy_to_part_the_unrelaxed_fragments_kJ_per_mol": 106, "their_relaxation_afterwards_kJ_per_mol": {"the rest": -6, "the ligand": -1}}, "ceilings_on_the_rate": {"method": "A rough ceiling, as no path was searched: the equilibrium constant, times the rate at which the two products would rejoin if every collision of hard spheres 5 Å across did so, and at most kT/h. A barrier to rejoining, a change of spin or the need to line up makes the real rate lower, perhaps by powers of ten. It's the forward rate alone, in the high-pressure limit, so a small molecule at a reactor's pressure can be far slower, and a surface far faster. The rates aren't checked against measurements, and an error of 10 kJ/mol changes one 8-fold at 300 °C. The methods share their entropies, whose error can be tenfold too, and isn't in the spread.", "200 °C": {"log10_of_the_rate_per_s": {"ωB97M-V": 5.8, "PBE0-D3(BJ)": 6.2, "r²SCAN-D4": 5.6, "ωB97M(2)": 5.8, "CCSD(T)": 5.9}, "spread_across_methods_in_powers_of_ten": 0.7, "in_ωB97M-V": {"set_by": "the products' parting", "ΔH_kJ_per_mol": 94, "log10_of_the_prefactor_of_exp(−ΔH/RT)_per_s": 16.2}}, "300 °C": {"log10_of_the_rate_per_s": {"ωB97M-V": 7.6, "PBE0-D3(BJ)": 8.0, "r²SCAN-D4": 7.4, "ωB97M(2)": 7.6, "CCSD(T)": 7.7}, "spread_across_methods_in_powers_of_ten": 0.6, "in_ωB97M-V": {"set_by": "the products' parting", "ΔH_kJ_per_mol": 93, "log10_of_the_prefactor_of_exp(−ΔH/RT)_per_s": 16.1}}, "400 °C": {"log10_of_the_rate_per_s": {"ωB97M-V": 8.9, "PBE0-D3(BJ)": 9.2, "r²SCAN-D4": 8.7, "ωB97M(2)": 8.9, "CCSD(T)": 9.0}, "spread_across_methods_in_powers_of_ten": 0.5, "in_ωB97M-V": {"set_by": "the products' parting", "ΔH_kJ_per_mol": 91, "log10_of_the_prefactor_of_exp(−ΔH/RT)_per_s": 16.0}}}, "species": [{"species": "InF3(OH2)", "name": "aquatrifluoroindium", "formula": "H2F3InO", "spin": "singlet", "starts_relaxed": {"by the learned potential": 40, "by DFT, until clearly higher": 3}, "in_PBE0-D3(BJ)": {"bonds_to_the_centre": [{"ligand": "F", "count": 2, "distances_Å": {"In–F": 1.945}, "bond_order": 0.61, "relaxed_force_constant_N_per_m": 298, "ligand's_intrinsic_charge_e": -0.62}, {"ligand": "F", "count": 1, "distances_Å": {"In–F": 1.928}, "bond_order": 0.65, "relaxed_force_constant_N_per_m": 358, "ligand's_intrinsic_charge_e": -0.6}, {"ligand": "OH2", "count": 1, "distances_Å": {"In–O": 2.261}, "bond_order": 0.29, "relaxed_force_constant_N_per_m": 86, "ligand's_intrinsic_charge_e": 0.17}], "angles_degrees": {"F–In–F": [118, 120], "F–In–O": [88, 111]}, "centre's_charge_e": {"intrinsic": 1.66, "Bader": 2.09}, "dipole_moment_D": 4.19, "highest_filled_level_eV": -10.47, "orbital_gap_eV": 8.1, "zero_point_energy_kJ_per_mol": 79.6, "entropy_at_298_K_J_per_mol_K": 377, "strongest_harmonic_infrared_bands_[cm⁻¹,km/mol]": [[153, 86], [512, 255], [622, 192], [1631, 93], [3888, 165]], "atoms_Å": "In 0.000 0.000 0.000; F -0.160 -1.935 -0.117; F -1.196 1.088 -1.081; F 1.616 0.779 0.706; O -1.620 -0.045 1.577; H -1.900 -0.961 1.687; H -2.377 0.442 1.231"}}, {"species": "InF3", "name": "indium trifluoride", "formula": "F3In", "spin": "singlet", "starts_relaxed": {"by the learned potential": 16, "by DFT, until clearly higher": 3}, "in_PBE0-D3(BJ)": {"bonds_to_the_centre": [{"ligand": "F", "count": 3, "distances_Å": {"In–F": 1.919}, "bond_order": 0.68, "relaxed_force_constant_N_per_m": 374, "ligand's_intrinsic_charge_e": -0.58}], "angles_degrees": {"F–In–F": [120]}, "centre's_charge_e": {"intrinsic": 1.74, "Bader": 2.08}, "dipole_moment_D": 0.02, "highest_filled_level_eV": -11.18, "orbital_gap_eV": 7.74, "zero_point_energy_kJ_per_mol": 13.5, "entropy_at_298_K_J_per_mol_K": 309, "strongest_harmonic_infrared_bands_[cm⁻¹,km/mol]": [[123, 62], [143, 54], [636, 203]], "atoms_Å": "In 0.000 0.000 0.000; F 0.510 -1.172 -1.431; F -0.026 1.899 -0.272; F -0.483 -0.725 1.710"}}, {"species": "H2O", "name": "water", "formula": "H2O", "smiles": "O", "spin": "singlet"}], "run_times": ["search over shapes, conformers and spins, with the learned potential OrbMol-v2, 3 runs (3 to 7 atoms): 13 to 52 s each on 4 vCPUs (AMD EPYC).", "PBE0-D3(BJ) relaxations and vibrations, in the DFT code, 3 runs (3 to 7 atoms): 7 to 232 s each on 4 vCPUs (AMD EPYC).", "single points in four functionals, with PBE0's charges and bond orders, in the DFT code, 3 runs (3 to 7 atoms): 13 to 64 s each on 4 vCPUs (AMD EPYC).", "PBE0 single points without and with spin–orbit coupling, in the DFT code, 3 runs (3 to 7 atoms): 3 to 7 s each on 4 vCPUs (AMD EPYC).", "CCSD(T) in a triple-zeta basis, and MP2 in a quadruple-zeta one, in the DFT code, 2 runs (4 to 7 atoms): 13 to 43 s each on 8 vCPUs (AMD EPYC).", "CCSD(T) in a triple-zeta basis, and MP2 in a quadruple-zeta one, in the DFT code (3 atoms): 3 s on 4 vCPUs (AMD EPYC).", "PBE0-D3(BJ) single points of the two unrelaxed fragments, in the DFT code (4 atoms): 7 s on 4 vCPUs (AMD EPYC)."]}